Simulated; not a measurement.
{"formula": "GdYAl6", "space_group": "P-6m2", "property": "relaxed structure and formation energy", "method": {"name": "r²SCAN", "program": "dft", "known_error": "On alloys and other crystals with few anions or none in our tests, it missed measured formation enthalpies by 0.05 eV per atom and volumes by 1.5% on average. Its competing phases and elements may have used any of our builds. Put on one zero, their energies agreed within 0.13 meV per atom in nine of ten, but about one magnetic run in fifty ended in another state."}, "notes": ["A learned potential took the relaxation's first steps, and DFT finished it. No distortion of lower symmetry was looked for, except any that an order of spins or orbitals brings, so the crystal may be unstable against one.", "The hull is built from a list of measured and predicted phases of these elements, in the same method. Most of those were relaxed by a learned potential and then loosely by DFT, which in a few left the potential's cell as it was.", "In our tests the cohesive energies of 22 transition metals missed by 0.4 eV per atom on average, and a compound carries its elements' errors in proportion.", "The states at the Fermi level are averaged over about 0.1 eV.", "A label such as Al1 counts that element's sites, in the structure's order.", "r²SCAN can choose the wrong magnetic order in a metal."], "structure": {"cell": {"a": 6.317, "c": 4.576}, "sites": [["Gd", "1a", 0, 0, 0], ["Y", "1d", "1/3", "2/3", 0.5], ["Al", "3j", 0.5222, 0.4778, 0], ["Al", "3k", 0.8109, 0.1891, 0.5]], "relaxed_in": "r²SCAN", "before_relaxation": {"source": "a calculated one from the Open Quantum Materials Database", "space_group": "P-6m2", "cell": {"a": 6.312, "c": 4.604}, "sites": [["Gd", "1a", 0, 0, 0], ["Y", "1d", "1/3", "2/3", 0.5], ["Al", "3j", 0.5201, 0.4799, 0], ["Al", "3k", 0.8125, 0.1875, 0.5]]}}, "values": {"formation_energy_eV_per_atom": -0.462, "energy_above_hull_meV_per_atom": 0, "cohesive_energy_eV_per_atom": 4.17, "band_gap_eV": 0.0, "states_at_fermi_level_per_eV_per_atom": 0.31, "unenhanced_sommerfeld_coefficient_mJ_per_K2_per_mol_of_atoms": 0.72, "density_g_per_cm3": 4.28, "volume_Å3_per_atom": 19.77, "magnetic_order": "antiferromagnetic", "kind_of_order_is_decided_in_this_method": true, "net_moment_μB_per_formula_unit": 0.0, "dimensions_of_bonding": 3, "is_polar": false, "nearest_neighbours_Å": {"Al–Al": 2.73, "Y–Al": 3.08, "Gd–Al": 3.09}, "neighbours": {"Gd": "12 Al (6 at 3.09 and 6 at 3.17 Å) [distorted anticuboctahedron]", "Y": "12 Al (6 at 3.08 and 6 at 3.17 Å) [distorted anticuboctahedron]", "Al1": "6 Al (2 at 2.74 and 4 at 2.78 Å), 2 Y at 3.08 Å and 2 Gd at 3.17 Å", "Al2": "6 Al (2 at 2.73 and 4 at 2.78 Å), 2 Gd at 3.09 Å and 2 Y at 3.17 Å"}, "lowest_mixture_of_other_formulas": [{"formula": "GdAl3", "space_group": "P6_3/mmc", "share_of_atoms": 0.5, "formation_energy_eV_per_atom": -0.454, "structure_is_from": "the Materials Project"}, {"formula": "YAl3", "space_group": "P6_3/mmc", "share_of_atoms": 0.5, "formation_energy_eV_per_atom": -0.468, "structure_is_from": "the Materials Project"}], "energy_above_that_mixture_meV_per_atom": -2}, "notes_on_the_results": {"notes": ["The formation energy is relative to ferromagnetic hcp Gd, hcp Y (ferromagnetic in r²SCAN, unlike the real metal; the moments lower that metal by about 40 meV per Y atom) and fcc Al.", "Another structure of this formula, one built by analogy with a form of GdErAl₆, in space group R3m, lies 13 meV per atom above the crystal.", "The relaxed crystal is itself among the listed phases, one built by analogy with a form of GdTbAl₆."]}, "run_times": {"relaxation_and_ground_state": ["The learned potential PET-OMat, first guess at the structure, which DFT may not use (8 atoms): 8 s on 4 vCPUs (AMD EPYC).", "r²SCAN single point, 7 runs (8 atoms, spin-polarised): from 11 s (80 k-points) to 58 s (768 k-points) on 4 vCPUs (Intel Xeon), summing to 3.2 min.", "r²SCAN single point, 5 runs (16 atoms, spin-polarised): from 9 s (245 k-points, light settings) to 66 s (384 k-points) on 16 vCPUs (Intel Xeon), summing to 2.0 min.", "r²SCAN relaxation, 4 runs (spin-polarised): from 17 s (8 atoms, 704 k-points, 4 steps) to 80 s (16 atoms, 384 k-points, 4 steps) on 16 vCPUs (Intel Xeon), summing to 2.4 min.", "r²SCAN single point with band energies (16 atoms, 384 k-points, bands at 139 k-points, spin-polarised): 55 s on 16 vCPUs (Intel Xeon).", "Together these used 99 vCPU-minutes."]}}